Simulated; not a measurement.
{"formula": "Zr3RuO", "space_group": "Cmcm", "property": "dilute substitutional solute", "of": {"solute": "Au"}, "method": {"name": "r²SCAN supercell, relaxed in a fixed cell and corrected for its strain", "program": "dft", "known_error": "In pure non-magnetic metals, plain r²SCAN missed 22 measured heats of solution by 0.13 eV on average and up to 0.5, 32 changes of volume by 0.6 Å³ and up to 3.8, with transition metals' the worst, and 18 bindings with a vacancy by 0.07 eV and up to 0.2, and all three heats at saturation were 0.3 to 0.7 eV too high; no compound was checked."}, "notes": ["One atom of Au took the place of one of Ru or Zr or O in a supercell of 60 atoms that repeats every 9.9 Å, and the atoms were relaxed in the fixed cell. Each of four unlike sites was calculated.", "An element's sites are numbered in the order in which the structure lists them."], "caution": "Some of these results are doubtful; see the notes after them.", "values": {"replaces": "Ru", "heat_of_solution_from_its_element_eV": -1.23, "chemical_potential_of_the_replaced_atom_for_that_heat_from_its_element_eV": -1.31, "heat_of_solution_at_saturation_eV": -0.05, "change_of_volume_Å3_per_solute_atom": 3.4}, "structure": {"cell": {"a": 3.296, "b": 11.431, "c": 8.915}, "sites": [["Zr", "4c", 0, 0.0573, 0.25], ["Zr", "8f", 0, 0.3645, 0.0596], ["Ru", "4c", 0, 0.7464, 0.25], ["O", "4a", 0, 0, 0]], "relaxed_in": "r²SCAN", "starting_structure": "a calculated one from the Open Quantum Materials Database"}, "ground_state": {"method": "r²SCAN", "program": "dft", "energy_above_hull_meV_per_atom": 50, "magnetic_order": "none"}, "notes_on_the_results": {"notes": ["Its heat of solution on Ru is −1.23 eV, counted from fcc Au (space group Fm-3m), so dissolving it gives off heat. By these energies the host lies above a mixture of other phases, and so can't grow in equilibrium. The conditions that those would set stand in for its growth, and of them the one that favours the solute most is taken, with a chemical potential, counted from the element at 0 K, of −1.31 eV for Ru, in equilibrium with solid Zr₂O from OQMD, solid ZrRu from the Materials Project and solid Zr₃O from the Materials Project. The heat would be 0.87 eV on Zr2, 1.07 eV on Zr1 and 1.70 eV on O, in the growth that favours each. So those differences needn't be site preferences. The Au prefers the site of Ru to that of Zr2 by 2.12 eV where the host is grown poorest in Ru or O, and the site of Ru to that of Zr2 by 2.08 eV where it is poorest in Zr. At saturation the heat on Ru is −0.05 eV, with chemical potentials, counted from the elements at 0 K, of −1.16 eV for Au and −1.29 eV for Ru, in equilibrium with solid Zr₂O from OQMD, solid ZrRu from the Materials Project and solid Zr₃AuO from Alexandria. That heat depends on how stable solid Zr₂O and solid Zr₃AuO really are, for which only a predicted structure was used. With little or no cost even then, it may dissolve far beyond the dilute limit, or form a compound that isn't listed. The host lies 50 meV per atom above its competing phases of other formulas, and is taken as level with them for the chemical potentials, which is a convention: setting them by the host and some of those phases could move a heat by many times that much.", "With the Au on Ru, relaxing moves the nearest atoms: 8 Zr by 0.07 Å outwards on average. The Au stays on the site, and as nearest neighbours has 8 Zr at 2.80 to 3.05 Å and 2 Ru at 3.31 Å. By the cell's stress and the host's bulk modulus, each atom of Au would swell the crystal by 3.4 Å³, or 20% of a mean atom's volume. This state has no moments, and no run started with one on the solute.", "On Zr2 the Au would change the volume by +0.3 Å³, ends 0.55 Å off the site, and has 3 Ru at 2.79 to 2.87 Å, 6 Zr at 2.84 to 3.32 Å and 2 O at 2.92 Å. On Zr1 it would change the volume by −0.1 Å³, and has 2 O at 2.68 Å, 2 Ru at 2.79 Å and 4 Zr at 3.15 Å. On O it would change the volume by +22.7 Å³, and has 6 Zr at 2.54 to 2.85 Å.", "No site between the atoms was calculated. Each cell was relaxed again after the Au had been pushed 0.3 Å off its place, so that no symmetry could hold it. That lowered the cell's energy by 0.05 eV for the lone Au on O, and the results above are for that form. A lower form may still have been missed. Zero-point motion and the entropy of vibrations are left out."]}, "run_times": {"this_property": ["Choice of a supercell: 3 s on 16 vCPUs (AMD EPYC).", "r²SCAN single point (10 atoms, 864 k-points): 19 s on 4 vCPUs (AMD EPYC 9R45).", "r²SCAN single point, 12 runs: from 13 s (10 atoms, 864 k-points) to 5.0 min (60 atoms, 144 k-points) on 16 vCPUs (AMD EPYC), summing to 20 min.", "r²SCAN relaxation in a fixed cell, 13 runs (60 atoms, 16 k-points): from 27 s (5 steps) to 1.8 min (9 steps) on 16 vCPUs (AMD EPYC), summing to 12 min.", "Together these used 8.6 vCPU-hours.", "Its runs, timed or not, include those on the perfect crystal, but not any shared ones behind its elements' energies and its competing phases."]}}